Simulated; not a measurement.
{"formula": "La2Pd3Cu2", "space_group": "Cmcm", "property": "orbital make-up of the electronic states", "method": {"name": "r²SCAN, with Löwdin's projections of the states", "program": "our DFT code", "known_error": "In our tests on 61 crystals, our DFT code and VASP agreed within 0.05 eV on a centre and 1 point on a share nine times in ten, but another choice of orbitals often changes a share by 10 to 60% of itself, and typically moves a centre by 0.1 eV, or by 0.3 for an early metal's d and 0.7 for a metal's p."}, "notes": ["Our DFT code projects the states on free atoms' orbitals, made orthogonal by Löwdin's method, and our own script averages over energy, so counts and shares are approximate.", "A shell's centre is the mean energy of the middle 80% of its filled states, over all its element's atoms, and its marks are the means around their 10% and 90% points. Its count includes its share of the bonds, so a formally empty shell has one too.", "Energies are from the Fermi level, and states are counted down to −12 eV, or −17 for La 5d. A shell may have gaps between its marks, so its centre is a mean and needn't be a level. Weight in a distant band can pull a mark far out, and the centre too.", "Densities of states are of both spins, and are converged to about 5%, except beside narrow peaks and in dips. Those at the Fermi level are averaged over about 0.1 eV, so beside a steep edge they take in its tail.", "The rest of the states lies in shells that aren't named, such as most elements' outer s, or in no orbital, as between the atoms. Most metals' empty p shells aren't projected on, so their neighbours' counts and shares take in part of that weight.", "The d shell of La is wide enough to take in part of the neighbours' states, so its weight in the filled states and at the Fermi level can be too high.", "The f shell of La is empty in the free atom, so its count is mixed in from other states, and its weight in the filled states and at the Fermi level depends much on the projection."], "values": {"filled_shells": {"La 5d": {"electrons_per_atom": 2.1, "centre_eV": -2.61, "lower_mark_eV": -4.5, "upper_mark_eV": -0.4}, "La 4f": {"electrons_per_atom": 0.2, "centre_eV": -2.39, "lower_mark_eV": -4.0, "upper_mark_eV": -0.4}, "Pd 4d": {"electrons_per_atom": 9.3, "centre_eV": -3.17, "lower_mark_eV": -4.3, "upper_mark_eV": -1.7}, "Cu 3d": {"electrons_per_atom": 9.7, "centre_eV": -2.63, "lower_mark_eV": -3.9, "upper_mark_eV": -1.6}}, "states_at_the_fermi_level_per_eV_per_atom": 0.41, "mean_states_per_eV_per_atom_in_ranges_from_the_fermi_level": {"−1.5 to 0 eV": 0.53, "−0.3 to 0 eV": 0.41, "0 to 0.3 eV": 0.51, "0 to 1.5 eV": 0.64}, "shares_at_the_fermi_level_percent": {"La 5d": 44, "Pd 4d": 13, "Cu 3d": 6, "La 4f": 5, "the rest": 33}, "states_at_the_fermi_level_per_eV_per_atom_of_its_element": {"La 5d": 0.63, "La 4f": 0.066, "Pd 4d": 0.13, "Cu 3d": 0.084}}, "structure": {"cell": {"a": 4.134, "b": 18.92, "c": 7.25}, "sites": [["La", "4c", 0, 0.0667, 0.25], ["La", "4c", 0, 0.8406, 0.25], ["Pd", "4c", 0, 0.2218, 0.25], ["Pd", "8f", 0, 0.4342, 0.0606], ["Cu", "8f", 0, 0.3023, 0.5537]], "relaxed_in": "r²SCAN", "starting_structure": "a calculated one from the Alexandria database"}, "ground_state": {"method": "r²SCAN", "program": "our DFT code", "energy_above_hull_meV_per_atom": 58, "magnetic_order": "none"}, "notes_on_the_results": {"notes": ["Within 1.5 eV of the Fermi level the density of states, per eV and atom and averaged over about 0.1 eV, is highest (1.58) at the lower end of that range. Within 1.5 eV of the Fermi level it is lowest (0.34) at −0.60 eV."]}, "run_times": {"this_property": ["Our DFT code, r²SCAN single point with density of states (14 atoms, 405 k-points, 2,304-point k-mesh for the density of states): 67 s on 16 vCPUs (AMD EPYC)."]}}